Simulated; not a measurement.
{"material": "Fm-3m Rh(110) on P4/mmm NbIr(110)", "family": "joints between two conductors", "design": {"substrate": "NbIr", "film": "Rh", "fit": 1}, "method": "One abrupt interface between two stoichiometric slabs in vacuum, at 0 K, with the film strained to the substrate. Indices are on the axes of each space group's standard setting. Each crystal was relaxed beforehand in r²SCAN+rVV10 in VASP. The learned potential PET-MAD ranked its faces and endings, and with D3 chose the arrangement, and but for magnetic metals and some other magnets set the film's thinning and inner displacements and each slab's far face, which DFT holds as they are. r²SCAN+rVV10 in our DFT code (PAW, 480 eV, dipole correction) relaxed up to 6 Å on each side of the interface, and the same atoms of each slab alone, for up to three pairs of endings. The values are those of the pair with the highest work of separation less the cost of its two cuts, which is the potential's less what the bare slabs gain in DFT.", "check_against_measurements": {"summary": "The works were compared with published values for 30 pairs. The 6 pairs of solid elements, whose values rest on estimated surface energies, were 0.27 J/m² off (root mean square), but the 24 of a metal on a carbide, nitride or boride, mostly measured as liquid drops and then raised by 28% (the median by which the solid metals' calculated surface energies exceed their liquids' measured surface tensions), were 1.3 J/m² too high on average, and their differences hardly beat predicting none (1.15 against 1.26 J/m²). The work functions of 41 faces, nearly all of elements, were 0.31 eV off, and 0.11 eV too low on average. Works between other compounds, and the distance, are unchecked. About a fifth of the library was added after this comparison: most of its magnets, ordered alloys and semimetals, every crystal of over 24 atoms, and those with Pr, Nd or a noble gas.", "properties": {"work of separation": {"bar": "missed, with an error in a change of 1.18 J/m², against a bar of 0.45 and 1.44 for predicting no change", "least_change_taken_as_resolved": "1.45 J/m²"}, "contact potential": {"bar": "missed, with an error in a change of 0.41 eV, against a bar of 0.30 and 0.82 for predicting no change", "least_change_taken_as_resolved": "0.45 eV"}}}, "warnings": ["Nothing tests how far the two crystals would react in time, or whether this interface could be grown. Other faces, endings or oxygen contents can give very different values."], "substrate": {"formula": "NbIr", "space_group": "P4/mmm", "lattice_lengths_A": [2.853, 2.853, 3.857], "face": "(110)", "cells_in_the_ending": 1, "outer_planes_before_relaxing": "NbIr, NbIr at 2.0 Å", "on_the_relaxed_bare_face": "each element's outermost atom lies at a depth of 0.0 Å for Nb and 0.1 Å for Ir", "bare_work_function_eV": 4.62}, "film": {"formula": "Rh", "space_group": "Fm-3m", "lattice_lengths_A": [3.795, 3.795, 3.795], "face": "(110)", "cells_in_the_ending": 1, "outer_planes_before_relaxing": "Rh, Rh at 1.3 Å, Rh at 2.7 Å", "note": "The lattice lengths are the unstrained crystal's, and the bare levels the strained film's.", "bare_work_function_eV": 4.56}, "fit": "3 cells of Rh(110) on 2 of NbIr(110), with [001] along [001], in 31.1 Å² and 51 atoms; the film is strained by +1.7% and +0.2% in the plane and −0.4% along its normal", "values": {"work_of_separation_J_per_m2": 5.48, "shortest_distance_across_A": 2.46, "contact_potential_eV": -0.06}, "standard_errors": {}, "definitions": {"work_of_separation_J_per_m2": "The energy to part the interface into two relaxed slabs, with the film still strained.", "shortest_distance_across_A": "The shortest distance between an atom of the substrate and one of the film.", "contact_potential_eV": "The film's work function less the substrate's, on the bare faces that join."}, "search": ["the learned potential PET-MAD, with D3's dispersion, relaxed 32 placings, and has a work of separation of 5.65 J/m² for this one", "NbIr ends, before relaxing and in one cell of its face, in NbIr, NbIr at 2.0 Å", "NbIr's (110) is (100) on the fcc-like axes that are often used for it"], "other_endings": [], "bonding": "shortest distance across 2.46 Å (Rh–Ir, the film's atom first); contacts within 1.17 times their covalent radii and 0.7 Å of both atoms' shortest: Rh–Ir 12.9 per nm² at 2.46–2.88 Å, Rh–Nb 22.5 per nm² at 2.53–2.86 Å", "structure": {"cell_A": [[3.857, 0.0, 0.0], [0.0, 8.069, 0.0], [0.0, 0.0, 35.84]], "symbols": "Nb Ir Nb Ir Nb Ir Nb Ir Nb Ir Nb Ir Nb Ir Nb Ir Nb Ir Nb Ir Nb Ir Nb Ir Rh Rh Rh Rh Rh Rh Rh Rh Rh Rh Rh Rh Rh Rh Rh Rh Rh Rh Rh Rh Rh Rh Rh Rh Rh Rh Rh", "substrate_atoms": 24, "positions_from_the_learned_potential_A": [[0.0, 2.02, 6.57], [1.93, 0.0, 6.67], [0.0, 0.0, 8.62], [1.93, 2.02, 8.6], [3.85, 2.02, 10.63], [1.93, 0.0, 10.64], [3.85, 0.0, 12.65], [1.92, 2.0, 12.67], [0.02, 1.97, 14.74], [1.96, 0.01, 14.77], [3.46, 0.02, 17.3], [1.9, 2.13, 16.55], [0.0, 6.06, 6.57], [1.93, 4.04, 6.67], [0.0, 4.04, 8.62], [1.93, 6.05, 8.6], [3.85, 6.06, 10.63], [1.93, 4.04, 10.64], [3.85, 4.04, 12.66], [1.92, 6.07, 12.67], [0.02, 6.13, 14.75], [1.95, 4.04, 14.6], [3.65, 4.04, 16.97], [1.91, 5.95, 16.56], [1.59, 6.74, 29.27], [3.51, 0.02, 28.09], [1.59, 1.37, 26.73], [3.51, 0.02, 25.37], [1.58, 6.75, 24.08], [3.51, 0.02, 22.77], [1.58, 6.73, 21.43], [3.5, 0.02, 20.08], [1.57, 6.82, 18.84], [1.59, 1.36, 29.27], [3.51, 2.71, 28.09], [1.59, 4.06, 26.73], [3.51, 2.71, 25.37], [1.58, 1.37, 24.08], [3.51, 2.72, 22.74], [1.58, 1.38, 21.43], [3.52, 2.73, 20.05], [1.56, 1.28, 18.85], [1.59, 4.05, 29.27], [3.51, 5.4, 28.09], [1.59, 6.75, 26.73], [3.51, 5.4, 25.37], [1.58, 4.06, 24.08], [3.51, 5.39, 22.74], [1.59, 4.06, 21.34], [3.53, 5.37, 20.05], [1.66, 4.05, 18.61]], "relaxed_positions_A": [[0.0, 2.02, 6.57], [1.93, 0.0, 6.67], [0.0, 0.0, 8.62], [1.93, 2.02, 8.6], [3.85, 2.02, 10.63], [1.93, 0.0, 10.64], [3.83, 0.0, 12.64], [1.91, 2.01, 12.66], [-0.01, 1.97, 14.72], [1.89, 0.0, 14.77], [3.55, 0.0, 17.27], [1.93, 2.12, 16.53], [0.0, 6.06, 6.57], [1.93, 4.04, 6.67], [0.0, 4.04, 8.62], [1.93, 6.05, 8.6], [3.85, 6.06, 10.63], [1.93, 4.04, 10.64], [3.84, 4.04, 12.65], [1.91, 6.06, 12.66], [-0.01, 6.11, 14.72], [1.87, 4.04, 14.64], [3.72, 4.04, 16.96], [1.92, 5.96, 16.53], [1.7, 6.73, 29.29], [3.62, 0.01, 28.1], [1.7, 1.36, 26.75], [3.62, 0.01, 25.38], [1.69, 6.74, 24.1], [3.62, 0.01, 22.77], [1.69, 6.74, 21.43], [3.63, 0.01, 20.07], [1.7, 6.8, 18.84], [1.7, 1.36, 29.29], [3.62, 2.7, 28.1], [1.7, 4.05, 26.75], [3.62, 2.7, 25.38], [1.69, 1.36, 24.1], [3.62, 2.71, 22.74], [1.69, 1.36, 21.43], [3.63, 2.72, 20.06], [1.7, 1.3, 18.84], [1.7, 4.04, 29.29], [3.62, 5.39, 28.1], [1.7, 6.74, 26.75], [3.62, 5.39, 25.38], [1.69, 4.05, 24.1], [3.62, 5.39, 22.74], [1.69, 4.05, 21.37], [3.63, 5.38, 20.06], [1.73, 4.05, 18.66]], "largest_force_eV_per_A": 0.042}, "run_times": ["structure search with the learned potential PET-MAD and D3 (51 atoms): 90 s on 16 vCPUs (AMD EPYC).", "r²SCAN+rVV10 relaxation of a slab in our DFT code, 3 runs (24 to 51 atoms): 16 to 168 s each on 16 vCPUs (AMD EPYC, Intel Xeon).", "r²SCAN+rVV10 single point of a slab in our DFT code, 3 runs (24 to 51 atoms): 26 to 146 s each on 16 vCPUs (Intel Xeon)."]}